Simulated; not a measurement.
{"formula": "NiAl", "space_group": "Pm-3m", "property": "electron–phonon coupling and superconductivity", "method": {"name": "Harmonic phonons and their coupling to the electrons by linear response in r²SCAN, without spin–orbit coupling, and then the isotropic Eliashberg equations, with an assumed μ* of 0.13, the conventional value (arXiv:cond-mat/9604124), which we take at the phonons' root mean square energy", "program": "dft", "known_error": "In our tests on 39 superconductors it gave 0.3 to 5.5 times the measured transition temperature, and typically 1.3 times, on 20 its λ was typically 1.5 times the value inferred from experiment, and a few metals that hardly superconduct, or don't, got transitions of up to 12 K."}, "notes": ["The mesh of phonons stands for a supercell 12 Å wide. The electrons' smearing of 0.4 eV, with which the phonons were calculated, can hide a weak charge-density wave.", "A transition temperature of zero means that none was found down to 0.1 K."], "caution": "The crystal's structure or ground state is in some doubt; see the notes after the results.", "values": {"electron_phonon_coupling_lambda": 0.27, "lambda_by_the_element_that_moves": {"Ni": 0.2, "Al": 0.07}, "three_lowest_branches_share_of_lambda_percent": 82, "most_strongly_coupled_share_of_the_zone_that_gives_half_of_lambda_percent": 33, "superconducting_temperature_K": 0.0, "superconducting_temperature_at_other_mu_star_K": {"0.10": 0, "0.16": 0}, "superconducting_temperature_anisotropic_K": 0.0, "sommerfeld_coefficient_with_phonon_enhancement_mJ_per_K2_per_mol_of_formula_units": 2.4, "states_of_both_spins_at_fermi_level_per_eV_per_atom": 0.39, "plasma_energy_eV": 7.3, "root_mean_square_fermi_speed_1e6_m_per_s": 0.78, "coupling_weighted_logarithmic_mean_phonon_energy_meV": 20, "coupling_weighted_root_mean_square_phonon_energy_meV": 24, "lambda_times_mean_square_phonon_energy_meV2": 160, "phonon_energy_below_which_half_of_lambda_lies_meV": 19, "highest_phonon_energy_meV": 47}, "structure": {"cell": {"a": 2.863}, "sites": [["Ni", "1a", 0, 0, 0], ["Al", "1b", 0.5, 0.5, 0.5]], "relaxed_in": "r²SCAN", "starting_structure": "a measured one from the Crystallography Open Database"}, "measured": ["The measured resistivity is 9.8 μΩ cm, near room temperature (quoted by Smith, thesis, 1995).", "A measured resistivity includes scattering by defects, and in a magnet by spins."], "ground_state": {"method": "r²SCAN", "program": "dft", "energy_above_hull_meV_per_atom": 0, "magnetic_order": "none"}, "notes_on_the_results": {"notes": ["With an eighth of the points on the mesh for the Fermi surface, λ comes out within 1%. The full mesh's density of states is within 3% of the converged one. The phonons' own mesh wasn't refined. The phonons were calculated directly at only some of the wavevectors that would double the primitive cell, so an instability there could be missed. They are only interpolated at q = (0.5, 0, 0) and q = (0.5, 0.5, 0) in the reciprocal axes of the cell that is given.", "The remaining notes are on the crystal's structure and ground state.", "Learned potentials relaxed some other structures of this formula and put them higher, and DFT didn't calculate them, so one may still be lower."]}, "run_times": {"this_property": ["r²SCAN single point (2 atoms, 500 k-points): 1 s on 4 vCPUs (Intel Xeon 6975P-C).", "r²SCAN relaxation (2 atoms, 4,000 k-points, 3 steps): 7 s on 4 vCPUs (Intel Xeon 6975P-C).", "r²SCAN relaxation (2 atoms, 9,826 k-points, 2 steps): 3 s on one H100 GPU.", "r²SCAN DFPT electron–phonon coupling with its ground state, Boltzmann resistivity and Eliashberg equations (2 atoms, 1,458 k-points, 54-point q-mesh, 27,648-point fine k- and q-mesh): 2.5 min on 16 vCPUs (AMD EPYC).", "Together these used 41 vCPU-minutes and 3 s of an H100."]}}